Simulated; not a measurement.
{"formula": "GaV4Se8", "space_group": "F-43m", "property": "surface energy and work function", "of": {"face": "(1 0 0)", "termination": "4 Se, with 2 V at 0.30 Å beneath it as cut"}, "method": {"name": "r²SCAN on a slab", "program": "dft", "known_error": "In our r²SCAN tests on four faces of Fe and Ni, work functions were 0.25 to 1.0 eV too low, and Fe's mean surface energy matched measurement; other magnets' are untested."}, "notes": ["The slab was started in the crystal's magnetic order, and no other was tried at the face.", "The surface stress is rough: in our test on one face of a metal, it went from 0.8 to 1.9 N/m with the mesh and the thickness.", "The moments are sizes, for each element's outermost atoms, however deep those lie. Each is within a sphere whose radius is about 0.4 of its atom's shortest bond, so a change in that bond at the face changes the value by that alone.", "The cut breaks 7.7 V–Se (2.69 Å) bonds per nm², for the two new faces together.", "The slab is bare and stoichiometric. A learned potential (PET-OMat) chose its cut and starting positions, from which r²SCAN relaxed it. A reconstruction may have been missed, and no other thickness was tried.", "The remaining notes are on the crystal's structure and ground state.", "r²SCAN can give a metal moments that are too large, or that the real one lacks, and can choose the wrong order."], "caution": "Some of these results are doubtful; see the notes after them.", "values": {"surface_energy_J_per_m2": 0.14, "work_function_eV": null, "tensile_surface_stress_averaged_over_directions_N_per_m": 0.1, "outer_atoms_move_out_from_slab_middle_A": {"Se": {"least": 0.03, "greatest": 0.25}}, "moment_within_spheres_of_topmost_atoms_μB": {"V": 1.59}, "their_moment_within_spheres_in_the_crystal_μB": {"V": 1.28}}, "structure": {"cell": {"a": 10.202}, "sites": [["Ga", "4a", 0, 0, 0], ["V", "16e", 0.396, 0.396, 0.396], ["Se", "16e", 0.1365, 0.1365, 0.1365], ["Se", "16e", 0.6307, 0.6307, 0.6307]], "relaxed_in": "r²SCAN", "starting_structure": "a measured one from the Crystallography Open Database", "slab": {"atoms": 26, "thickness_A": 10.2, "surface_cell": {"a": 7.21, "b": 7.21, "gamma": 90.0}}}, "ground_state": {"method": "r²SCAN", "program": "dft", "energy_above_hull_meV_per_atom": 1, "magnetic_order": "ferromagnetic"}, "notes_on_the_results": {"notes": ["Those differ slightly, which adds to the error of any difference between the runs, and can by itself fail a check.", "The crystal has next to no gap, but the slab has one of 0.46 eV, and its Fermi level is taken at the middle of that. So its levels are unreliable, and aren't given as values.", "The surface energy is so low that long-range dispersion forces, which r²SCAN lacks, may add much to it.", "The atoms of so soft a crystal can stay where the learned potential left them, with forces under the limit, so the outer atoms' moves are unsure.", "The remaining notes are on the crystal's structure and ground state.", "The V ions lie on a symmetry axis and, by a rough count from the net moment, may have their d level partly filled, and no run started from a Jahn–Teller distortion that alternates from ion to ion. So r²SCAN could have missed a gap that needs such a distortion, or an order of the orbitals or charges.", "The ground state's bands, in r²SCAN, touch or overlap only slightly, and that functional can close a real gap."]}, "run_times": {"this_property": ["The learned potential PET-OMat, first guess at the structure, which DFT may not use (13 atoms): 7 s on 4 vCPUs (AMD EPYC).", "The learned potential PET-OMat, screening and relaxations of candidate slabs, 3 runs (at most 96 atoms): from 68 s (1 face) to 2.7 min (8 faces) on 16 vCPUs (AMD EPYC), summing to 5.5 min.", "r²SCAN relaxation in a fixed cell (26 atoms, 25 k-points, spin-polarised, cell with vacuum, 7 steps): 66 s on 16 vCPUs (AMD EPYC).", "r²SCAN single point, 6 runs (spin-polarised): from 50 s (26 atoms, 64 k-points, cell with vacuum) to 2.5 min (39 atoms, 48 k-points, cell with vacuum) on 16 vCPUs (AMD EPYC), summing to 8.2 min.", "r²SCAN single point with band energies, 3 runs (spin-polarised, cell with vacuum): from 59 s (26 atoms, 64 k-points, bands at 7 k-points) to 3.4 min (39 atoms, 48 k-points, bands at 14 k-points) on 16 vCPUs (AMD EPYC), summing to 5.6 min.", "r²SCAN relaxation in a fixed cell, 2 runs (spin-polarised, cell with vacuum): 4.7 min (26 atoms, 25 k-points, 6 steps) and 45 min (39 atoms, 20 k-points, 7 steps) on 16 vCPUs (AMD EPYC).", "Together these used 19 vCPU-hours.", "These runs were for 3 cuts of its faces together."]}}